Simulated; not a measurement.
{"formula": "MgCoSnO4", "space_group": "Imma", "property": "phonon spectrum", "method": {"name": "harmonic phonons by finite displacements in r²SCAN+U", "program": "The DFT code for the forces and phonopy 4.13 for the interpolation, with our own scripts for the force constants and sums", "known_error": "In our tests of r²SCAN on magnetic insulators, mostly with a U, the highest optical frequency at Γ, without any longitudinal shift, was typically 1% from the measured one and at worst 35% (17 crystals), and the entropy, which lacks the spins' part, up to 22% too low (4)."}, "notes": ["The force constants are from frozen waves at 5 distinct wavevectors, on a superlattice that is at least 12 Å across.", "The LO–TO splitting is from Born charges and ε∞ found by perturbation theory with PBEsol+U, on the crystal as relaxed in PBEsol+U, with a U of 3.32 eV on Co, so the longitudinal modes and the highest frequency are less sure than the rest.", "The optical frequencies at Γ are without the shift of the longitudinal modes.", "The sums over the modes are given whether or not the crystal survives to each temperature, and leave out anharmonicity, thermal expansion and the spins' part.", "An instability between the calculated wavevectors could be missed, as could a weak one to a uniform strain.", "The Debye temperature is that of a Debye spectrum with the same mean frequency, and can lie far from the usual one, which rests on the sound waves.", "The dispersion's lines are in the reciprocal axes of the conventional cell, and run from Γ up to the wave that doubles the primitive cell. A point with * is interpolated, which is least sure for the lowest branches, and can make a real mode imaginary. At ζ = 0 the longitudinal modes have their shift for that direction.", "Wavevectors q are in the reciprocal axes of the conventional cell.", "The values leave out spin–orbit coupling.", "The remaining notes are on the crystal's structure and ground state.", "In our tests on oxides, the gap in r²SCAN with a U missed measured ones by 0.5 eV on average, and was about as often too wide as too narrow.", "r²SCAN+U can choose the wrong magnetic order, or give one to a crystal that really has none."], "values": {"has_imaginary_modes": false, "highest_frequency_cm-1": 673, "optical_frequencies_at_gamma_cm-1": [118, 120, 123, 185, 186, 205, 211, 217, 249, 252, 255, 269, 322, 328, 333, 335, 342, 359, 368, 376, 378, 380, 382, 395, 418, 458, 474, 481, 485, 513, 513, 519, 536, 539, 576, 590, 607, 625, 647], "highest_longitudinal_frequency_at_gamma_cm-1": 673, "frequencies_at_zone_boundary_cm-1": {"q = (1/2, 0, 1/2)": [78, 82, 114, 136, 150, 157, 161, 165, 191, 214, 247, 256, 265, 283, 293, 311, 317, 318, 334, 334, 342, 366, 369, 396, 404, 410, 413, 451, 466, 472, 495, 502, 514, 517, 535, 546, 563, 585, 600, 600, 655, 663], "q = (0, 1/2, 1/2)": [88, 95, 111, 113, 116, 166, 187, 194, 210, 212, 229, 257, 260, 293, 294, 295, 298, 317, 323, 324, 334, 338, 366, 392, 426, 436, 439, 440, 476, 482, 484, 485, 522, 524, 528, 534, 554, 579, 626, 632, 634, 658], "q = (0, 0, 1)": [104, 106, 112, 148, 152, 165, 173, 186, 191, 225, 238, 262, 264, 270, 276, 288, 297, 312, 315, 331, 356, 364, 380, 399, 404, 408, 427, 453, 475, 491, 494, 500, 513, 532, 536, 542, 574, 598, 601, 614, 620, 663], "q = (1/2, 1/2, 0)": [111, 111, 123, 123, 160, 160, 186, 186, 205, 205, 240, 240, 270, 270, 291, 291, 320, 320, 334, 334, 349, 349, 377, 377, 409, 409, 452, 452, 464, 464, 505, 505, 522, 522, 555, 555, 573, 573, 606, 606, 642, 642]}, "dispersion_cm-1": {"(ζ, 0, 0)": {"ζ = 0": [0, 0, 0, 118, 120, 123, 185, 186, 205, 211, 221, 249, 252, 255, 269, 328, 331, 335, 342, 359, 368, 376, 378, 380, 382, 395, 412, 418, 458, 474, 481, 485, 513, 513, 519, 539, 576, 590, 607, 625, 642, 647], "ζ = 1/2*": [77, 101, 131, 133, 139, 156, 160, 161, 181, 225, 241, 244, 274, 297, 298, 300, 310, 314, 331, 347, 354, 355, 385, 386, 404, 407, 412, 449, 453, 477, 490, 508, 513, 526, 532, 544, 574, 581, 600, 620, 634, 659], "ζ = 1": [104, 106, 112, 148, 152, 165, 173, 186, 191, 225, 238, 262, 264, 270, 276, 288, 297, 312, 315, 331, 356, 364, 380, 399, 404, 408, 427, 453, 475, 491, 494, 500, 513, 532, 536, 542, 574, 598, 601, 614, 620, 663]}, "(0, ζ, 0)": {"ζ = 0": [0, 0, 0, 118, 120, 124, 186, 186, 205, 211, 217, 249, 252, 255, 269, 322, 328, 333, 335, 347, 359, 368, 377, 378, 380, 382, 395, 456, 474, 481, 485, 513, 513, 519, 536, 539, 574, 576, 607, 625, 639, 647], "ζ = 1/2*": [80, 107, 116, 118, 129, 174, 179, 186, 192, 223, 227, 262, 262, 271, 290, 302, 306, 315, 322, 331, 338, 352, 371, 375, 413, 425, 451, 451, 459, 475, 488, 495, 522, 523, 525, 538, 578, 594, 615, 623, 640, 641], "ζ = 1": [104, 106, 112, 148, 152, 165, 173, 186, 191, 225, 238, 262, 264, 270, 276, 288, 297, 312, 315, 331, 356, 364, 380, 399, 404, 408, 427, 453, 475, 491, 494, 500, 513, 532, 536, 542, 574, 598, 601, 614, 620, 663]}, "(0, 0, ζ)": {"ζ = 0": [0, 0, 0, 118, 120, 123, 185, 186, 205, 212, 217, 249, 252, 255, 269, 322, 328, 333, 341, 342, 360, 368, 377, 380, 382, 395, 418, 458, 458, 474, 481, 488, 513, 513, 519, 536, 539, 590, 607, 614, 647, 673], "ζ = 1/2*": [64, 72, 112, 117, 132, 135, 176, 185, 199, 227, 229, 243, 263, 265, 275, 298, 323, 326, 333, 335, 348, 367, 374, 389, 397, 401, 420, 457, 474, 482, 487, 501, 507, 518, 528, 535, 555, 585, 606, 616, 645, 668], "ζ = 1": [104, 106, 112, 148, 152, 165, 173, 186, 191, 225, 238, 262, 264, 270, 276, 288, 297, 312, 315, 331, 356, 364, 380, 399, 404, 408, 427, 453, 475, 491, 494, 500, 513, 532, 536, 542, 574, 598, 601, 614, 620, 663]}}, "density_of_states": {"bin_width_cm-1": 40, "percent_of_modes": [0, 1, 5, 7, 7, 5, 7, 10, 9, 6, 6, 7, 8, 8, 4, 6, 3]}, "mean_frequency_cm-1": 364, "mean_frequency_by_element_cm-1": {"Mg": 329, "Co": 214, "Sn": 213, "O": 448}, "debye_temperature_of_the_mean_frequency_K": 698, "widest_gap_cm-1": 0, "zero_point_energy_meV_per_atom": 67.7, "vibrational_free_energy_meV_per_atom": {"50 K": 68, "100 K": 67, "200 K": 59, "298 K": 45, "600 K": -35, "1000 K": -197}, "vibrational_entropy_J_per_K_mol_atoms": {"50 K": 0.8, "100 K": 3.5, "200 K": 10.7, "298 K": 17.5, "600 K": 32.5, "1000 K": 44.6}, "isochoric_heat_capacity_J_per_K_mol_atoms": {"50 K": 1.9, "100 K": 6.5, "200 K": 14.7, "298 K": 19.0, "600 K": 23.2, "1000 K": 24.3}, "isochoric_specific_heat_at_298_K_J_per_g_K": 0.501, "mean_on_site_force_constant_N_per_m": {"Mg": 173, "Co": 187, "Sn": 443, "O": 206}, "rms_displacement_along_one_axis_at_298_K_Å": {"Mg": 0.073, "Co": 0.071, "Sn": 0.06, "O": 0.074}, "rms_displacement_along_one_axis_at_0_K_Å": {"Mg": 0.049, "Co": 0.04, "Sn": 0.03, "O": 0.053}, "rms_displacement_by_axis_at_298_K_Å": {"Mg": {"a": 0.073, "b": 0.074, "c": 0.072}, "Co": {"a": 0.073, "b": 0.071, "c": 0.07}, "Sn": {"a": 0.066, "b": 0.053, "c": 0.06}, "O": {"a": 0.076, "b": 0.071, "c": 0.074}}}, "structure": {"cell": {"a": 6.03, "b": 6.221, "c": 8.714}, "sites": [["Mg", "4e", 0, 0.25, 0.6369], ["Co", "4c", 0.25, 0.25, 0.25], ["Sn", "4a", 0, 0, 0], ["O", "8h", 0, 0.0151, 0.2335], ["O", "8i", 0.2327, 0.25, 0.0007]], "relaxed_in": "r²SCAN+U (U = 2.3 eV on Co)", "starting_structure": "a calculated one from the Alexandria database"}, "ground_state": {"method": "r²SCAN+U", "program": "dft", "energy_above_hull_meV_per_atom": 6, "magnetic_order": "antiferromagnetic"}, "notes_on_the_results": {"notes": ["The zone's boundary is listed only where a wave doubles the cell. The softest mode there has 60% of its kinetic energy on Sn, 21% on O and 14% on Co.", "The spectrum has no gap wider than 6 cm⁻¹.", "The forces are those of its calculated antiferromagnetic order at 0 K."]}, "run_times": {"this_property": ["r²SCAN+U single point, 65 runs (spin-polarised): from 26 s (28 atoms, 96 k-points) to 2.4 min (56 atoms, 48 k-points) on 16 vCPUs (AMD EPYC), summing to 76 min.", "PBEsol+U single point, 2 runs (28 atoms, 36 k-points, spin-polarised): 20 to 22 s each on 4 vCPUs (AMD EPYC).", "PBEsol+U single point (28 atoms, 120 k-points, spin-polarised): 14 s on 16 vCPUs (AMD EPYC).", "PBEsol+U search for the lowest filling of the orbitals (28 atoms, 8 k-points, spin-polarised, light settings): 1.9 min on 4 vCPUs (AMD EPYC).", "PBEsol+U relaxation (28 atoms, 36 k-points, spin-polarised, 5 steps): 20 s on 16 vCPUs (AMD EPYC).", "PBEsol+U single point with band energies, 2 runs (28 atoms, 120 k-points, spin-polarised): 13 s (bands at 4 k-points) and 33 s (bands at 72 k-points) on 16 vCPUs (AMD EPYC).", "PBEsol+U DFPT permittivity and Born charges with their ground state (28 atoms, 72 k-points, further k-points of its own for the field's response, spin-polarised): 3.9 min on 16 vCPUs (AMD EPYC).", "phonopy, phonon spectrum and thermal properties from given force constants (14 atoms): 5 s on 4 vCPUs (AMD EPYC).", "phonopy, phonon density of states from given force constants (14 atoms): 3 s on 4 vCPUs (AMD EPYC).", "phonopy, phonon dispersion from given force constants (14 atoms): 2 s on 4 vCPUs (AMD EPYC).", "Together these used 22 vCPU-hours."]}}